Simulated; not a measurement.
{"subject": "Diffusion of one Pb adatom on Au(111)", "series": ["Adatoms on Au(111), in which the adatom changes", "Pb adatoms on metals' close-packed faces, in which the substrate's metal changes"], "substrate": "The cell has Au₆₄ and one adatom, in 11.60 × 11.60 Å at 60°, and is 22.6 Å high. It was cut from the fcc crystal (a = 4.101 Å in r²SCAN+rVV10), with close-packed rows along x, and its lowest 32 atoms are held. The clean slab was relaxed in each semilocal method, also from one random shake, which found nothing lower by over 0.02 eV. No other reconstruction was tried, whatever the real face does.", "method": {"r²SCAN+rVV10": "Plane-wave PAW in the DFT code, with a cutoff of 450 eV (the middle of a smooth one), 3 × 3 k-points centred on Γ, Gaussian smearing of 0.15 eV extrapolated to zero, and a dipole correction. Sites and saddles were run without spin, unless a test of each found a lower magnetic state. Each site and saddle is converged to 0.03 eV/Å on DFT's own forces, and each saddle's DFT curvature along its path is negative or nearly zero, unless a doubt says otherwise. Forces had an SCF tolerance of 1e-6 eV an atom, which is looser than the default. Each energy had the default, and the program's search for lower electronic states.", "PBEsol": "Converged in the same way at its own lattice constant (-0.4%), with a cutoff of 420 eV. Its points began at r²SCAN+rVV10's, and it had no search of its own for other sites or paths.", "RPBE": "Converged in the same way at its own lattice constant (+2.4%), with a cutoff of 420 eV. Its points began at r²SCAN+rVV10's, and it had no search of its own for other sites or paths.", "search": "The learned potential PET-MAD-S v1.6.0, corrected to this case's 22 r²SCAN+rVV10 points, proposed the structures. From 6 unlike places it found 2 sites and traced 2 paths between sites, and 4 exchanges with one surface atom, of which DFT followed the lowest if it came within about 0.6 eV of the hops. Every energy here is DFT's, but which sites a saddle joins, and the stability of each point in other directions, rest on that corrected potential. An exchange that DFT didn't follow can still end far below the adatom's lowest site.", "left_out": "The energies have no zero-point or thermal part, and no spin–orbit coupling. The cell is neutral, and the surface has no defects but those named."}, "known_errors": ["Against 87 measured barriers on flat faces, mostly of metals, r²SCAN+rVV10's median error is 26% (0.08 eV), more often too high than too low, which misses our mark of 20%. Between cases that share an adatom or a substrate and differ by over 0.1 eV, it has the right order in 169 of 186 pairs, with a mean error of 47% of the mean difference. The measurements have errors too, and those of different laboratories sometimes differ severalfold. On the 67 that all three have, the median errors are 25% in r²SCAN+rVV10, 26% in PBEsol and 19% in RPBE.", "Against 26 measured adsorption energies of metal atoms, nearly all on metals, r²SCAN+rVV10's median error is 26% (0.53 eV; always guessing the measured median gives 15%), and it binds too strongly in 21. That misses our mark of 10%.", "A harder search from other starts, begun on another potential, was made for 24 random cases of this sort. It changed none of 31 barriers by over 0.03 eV, and 2 more had a value in only one of the searches. Rearranged structures are only met by chance, and it met one over 0.1 eV below the usual search's lowest in 1 of those cases. In one its lowest site was 1.6 eV (20%) higher.", "In 15 random cases on flat metals, two more layers with a finer k-mesh and more vacuum changed barriers by a mean of 0.01 eV (2% of their mean size) and at most 0.03 eV, and adsorption energies by a mean of 0.04 eV (1% or less of their mean size) and at most 0.14 eV. In 1 case the larger cell gave no barrier. In one more the two cells' lowest sites were unlike structures, 2.8 eV apart.", "In 11 random cases on flat metals, a wider cell changed barriers by a mean of 0.01 eV (3% of their mean size) and at most 0.07 eV, and adsorption energies by a mean of 0.04 eV (1% of their mean size) and at most 0.11 eV. In one more the two cells' lowest sites were unlike structures, 1.1 eV apart."], "meanings": "An adsorption energy is from the clean slab and the free atom, and is negative where the atom binds. A barrier for hopping is the highest saddle on the lowest route that was found from the adatom's lowest site to a copy of it, less that site's energy. A structure counts as rearranged, and not as a site, if an atom of the slab has left its place, or if the adatom lies over 2 Å below where it would touch the slab from above (by covalent radii).", "energies_eV": {"barrier for hopping, in the easiest direction": {"r²SCAN+rVV10": 0.1, "PBEsol": 0.105, "RPBE": 0.073}, "adsorption energy": {"r²SCAN+rVV10": -3.487, "PBEsol": -3.671, "RPBE": -2.772}}, "agreement_between_methods": ["The barrier for hopping spans 0.032 eV among these 3 methods, or 35% of their mean size.", "The adsorption energy spans 0.899 eV among these 3 methods, or 27% of their mean size.", "They agree on the sign of each energy that more than one of them gives."], "rates_per_second": {"about": "At 25, 100, 250 and 400 °C, for crossing one copy of that saddle from the site that its barrier counts from, by transition-state theory with no tunnelling or recrossing. Every method takes r²SCAN+rVV10's prefactors, which treat the adatom alone, on a held slab, as a quantum harmonic oscillator. The prefactors haven't been checked against measurements, and an error of 0.1 eV in a barrier changes a rate 49-fold at 25 °C and 5.6-fold at 400 °C.", "hopping, in the easiest direction": {"prefactor": "1.1e12, 1.1e12, 1.1e12, 1.1e12 (from vibrations of 1.5, 1.5 and 3.2 THz at the site, and 1.9 and 3.2 THz across the saddle)", "note": "The barrier is under 3 kT from 25 °C in RPBE, and from 250 °C in r²SCAN+rVV10 and PBEsol. The motion is then no longer by separate hops, and the rate is only a scale.", "r²SCAN+rVV10": "2.3e10, 5.1e10, 1.2e11, 2.0e11", "PBEsol": "1.9e10, 4.3e10, 1.1e11, 1.9e11", "RPBE": "6.6e10, 1.2e11, 2.2e11, 3.2e11", "fastest_over_slowest": "3.5, 2.7, 2, 1.7"}}, "routes_in_r²SCAN+rVV10": {"barrier for hopping, in the easiest direction": "Routes of this height span the whole plane. On the corrected potential one of them has 2 moves, of 1.7 and 1.7 Å, and advances by (-1.4, 2.5) Å."}, "sites_and_saddles_in_r²SCAN+rVV10": {"lowest site": {"place": "an fcc hollow (above no atom of the second layer)", "nearest_neighbours_A": "3 Au at 2.79", "height_over_the_clean_slab's_outermost_atom_A": 2.19, "most_displaced_atom_of_the_slab": "Au, by 0.12 Å", "adatom's_Bader_charge_e": 0.67, "adatom's_Hirshfeld_moment_muB": 0.0, "change_in_the_work_function_eV": -0.53, "atoms_around_the_adatom_A": "Pb 0.00 0.00 0.00; Au 0.00 1.78 -2.15; Au 1.55 -0.89 -2.15; Au -1.55 -0.89 -2.15; Au 2.89 1.67 -2.17; Au 0.00 -3.34 -2.17; Au -2.90 1.67 -2.17"}, "saddle of the hop": {"energy_over_the_lowest_site_eV": 0.1, "place": "0.2 Å from a bridge", "nearest_neighbours_A": "2 Au at 2.74, 1 Au at 3.04", "height_over_the_clean_slab's_outermost_atom_A": 2.19, "most_displaced_atom_of_the_slab": "Au, by 0.18 Å", "adatom's_Bader_charge_e": 0.68, "adatom's_Hirshfeld_moment_muB": 0.0, "change_in_the_work_function_eV": -0.54, "adatom's_rough_share_of_the_motion_along_the_path": 0.9, "atoms_around_the_adatom_A": "Pb 0.00 0.00 0.00; Au 0.99 1.31 -2.20; Au -0.64 -1.51 -2.20; Au -1.95 1.12 -2.05; Au 2.28 -1.32 -2.09; Au -0.56 3.70 -2.18; Au -3.49 -1.37 -2.18"}, "other site 1": {"energy_over_the_lowest_site_eV": 0.079, "place": "an hcp hollow (above an atom of the second layer)", "nearest_neighbours_A": "3 Au at 2.80", "height_over_the_clean_slab's_outermost_atom_A": 2.23, "most_displaced_atom_of_the_slab": "Au, by 0.11 Å", "adatom's_Bader_charge_e": 0.69, "adatom's_Hirshfeld_moment_muB": 0.0, "change_in_the_work_function_eV": -0.56, "atoms_around_the_adatom_A": "Pb 0.00 0.00 0.00; Au 1.53 0.88 -2.17; Au 0.00 -1.76 -2.17; Au -1.53 0.88 -2.17; Au 0.00 3.35 -2.20; Au 2.90 -1.68 -2.20; Au -2.90 -1.68 -2.20"}}, "clean_surface": {"work_function_eV": {"r²SCAN+rVV10": 5.18, "PBEsol": 5.23, "RPBE": 4.95}, "top_layer's_d_band_centre_from_the_Fermi_level_eV": {"r²SCAN+rVV10": {"Au": -3.71}}}, "free_atom": {"moment_muB": {"r²SCAN+rVV10": 2.0, "PBEsol": 2.0, "RPBE": 2.0}, "has_fractional_occupations_in": ["PBEsol"]}, "run_times": ["r²SCAN+rVV10 relaxation of a bulk metal in the DFT code (1 atoms): 8 s on 8 vCPUs (AMD EPYC).", "r²SCAN+rVV10 relaxation of a clean slab (64 atoms): 400 s on 16 vCPUs (AMD EPYC).", "search for sites and paths on the learned potential PET-MAD-S v1.6.0 (65 atoms): 182 s on 8 vCPUs (Intel Xeon).", "r²SCAN+rVV10 single points that steer the search in the DFT code, 3 runs (65 atoms): 11 to 23 s each on one H100.", "search for sites and paths on the learned potential PET-MAD-S v1.6.0, corrected to the DFT points so far, 3 runs (65 atoms): 243 to 322 s each on 8 vCPUs (AMD EPYC, Intel Xeon).", "r²SCAN+rVV10 points that settle a minimum, and its search for lower states, in the DFT code, 3 runs (65 atoms): 37 to 51 s each on one H100.", "r²SCAN+rVV10 points that settle a saddle, and its search for lower states, in the DFT code, 2 runs (65 atoms): 44 to 50 s each on one H100.", "r²SCAN+rVV10 single point of a clean slab, with the search for lower states, in the DFT code (64 atoms): 299 s on 16 vCPUs (AMD EPYC).", "r²SCAN+rVV10 states of a free atom in the DFT code (1 atoms): 122 s on 8 vCPUs (AMD EPYC).", "r²SCAN+rVV10 single points for the adatom's vibrations in the DFT code, 2 runs (65 atoms): 23 to 33 s each on one H100.", "PBEsol relaxation of a bulk metal in the DFT code (1 atoms): 7 s on 8 vCPUs (AMD EPYC).", "PBEsol relaxation of a clean slab, 2 runs (64 atoms): 18 to 185 s each on 16 vCPUs (AMD EPYC).", "PBEsol single point of a clean slab, with the search for lower states, in the DFT code (64 atoms): 193 s on 16 vCPUs (AMD EPYC).", "PBEsol states of a free atom in the DFT code (1 atoms): 67 s on 8 vCPUs (AMD EPYC).", "PBEsol points that settle a minimum, and its search for lower states, in the DFT code, 2 runs (65 atoms): 27 to 28 s each on one H100.", "PBEsol points that settle a saddle, and its search for lower states, in the DFT code (65 atoms): 28 s on one H100.", "RPBE relaxation of a bulk metal in the DFT code (1 atoms): 7 s on 8 vCPUs (AMD EPYC).", "RPBE relaxation of a clean slab, 2 runs (64 atoms): 19 to 195 s each on 16 vCPUs (AMD EPYC).", "RPBE single point of a clean slab, with the search for lower states, in the DFT code (64 atoms): 187 s on 16 vCPUs (AMD EPYC).", "RPBE states of a free atom in the DFT code (1 atoms): 34 s on 8 vCPUs (AMD EPYC).", "RPBE points that settle a minimum, and its search for lower states, in the DFT code, 2 runs (65 atoms): 27 to 30 s each on one H100.", "RPBE points that settle a saddle, and its search for lower states, in the DFT code (65 atoms): 29 s on one H100."]}